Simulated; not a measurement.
{"series": "Crystals of M(Me)2 (Me is [CH3-])", "what_changes": "the metal M, or the crystal's form", "about": "These values are gathered from the members' own records, and the series may have further members that aren't given here. A pair of members is compared in the methods that have both. The methods disagree on it if two put it in opposite orders, each by more than any stated margin, and it's otherwise too close to tell if one is within that margin. Signs are counted likewise. A percentage is null where the mean size is within the margin. Agreement between methods doesn't show that they're right.", "quantities": [{"quantity": "the static energy of sublimation, in kJ/mol", "methods_and_checks": ["Plane-wave PAW DFT in VASP 6.6.1, at 520 eV, without spin–orbit coupling. rev-vdW-DF2 relaxed the crystal, with its cell and in its starting symmetry unless a mode at Γ proved clearly unstable, and the free molecule. r²SCAN-D4, r²SCAN+rVV10 and, in all but the dearest crystals, PBE0-D4 are single points on those structures. The compound is taken to stay this crystal and to evaporate whole: melting, other crystal forms, the loss of a ligand and decomposition weren't calculated, so a value doesn't show that it can be sublimed. In a check against measurements, rev-vdW-DF2 met our marks for enthalpies and temperatures, but missed our mark for changes between like compounds. They're mostly halides, carbonyls, cyclopentadienyls and β-diketonates, with no amide or alkoxide. Some vibrations, single points and gases' shapes were redone after its first scores. On 69 measured crystals the enthalpy's mean error was 13% in rev-vdW-DF2, 13% in r²SCAN-D4, 19% in r²SCAN+rVV10 and 11% in PBE0-D4, with biases of +8%, +3%, +17% and +3%. Part of that is the measurements', as two of one compound differ by 13% on average, in the 39 that have several. In rev-vdW-DF2 the change between 92 like pairs was off by 14 kJ/mol (81% of its mean size), with the right sign in 40 of the 53 changes of 10 kJ/mol or more. On 29, the kelvins at which a measured pressure is reached were off by 8%, 12%, 8% and 12%, in that order of methods, and the pressures by a mean 1.0, 1.6, 1.0 and 1.7 powers of ten. For the 16 metal-organics, hypothetical packings included, log10 of the calculated pressure over the measured one averaged +1.2, +1.9, +0.1 and +2.4, and 9 M(acac)3's entropies of sublimation were 12 to 20% too high, which r²SCAN+rVV10's high enthalpies offset. Hypothetical packings were off by 24% in 25 enthalpies and 15% in 6 temperatures, in rev-vdW-DF2. The worst temperature, ZrBr4's, was off by -44%."], "members": [{"member": "Zn(Me)2 in P2_1/c, COD 1543061", "note": "Free Zn(Me)2 has 1 mode under 15 cm⁻¹ in size. Unless it's only a group's turning, such a mode swings too far in the harmonic model, and each may overstate the pressure two to four times.", "rev-vdW-DF2": 41.7, "r²SCAN-D4": 49.8, "r²SCAN+rVV10": 54.1, "PBE0-D4": 44.4}, {"member": "Cd(Me)2 in P2_1/c, COD 7119153", "note": "Free Cd(Me)2 has 1 mode under 15 cm⁻¹ in size. Unless it's only a group's turning, such a mode swings too far in the harmonic model, and each may overstate the pressure two to four times.", "rev-vdW-DF2": 48.7, "r²SCAN-D4": 59.5, "r²SCAN+rVV10": 64.9, "PBE0-D4": 53.4}], "agreement": {"margin": 2.0, "all methods": {"on_each_member's_sign": {"agree": 2, "disagree": 0}, "on_each_pair's_order": {"agree": 1, "disagree": 0}}, "r²SCAN-D4 against rev-vdW-DF2": {"on_each_member's_sign": {"agree": 2, "disagree": 0}, "on_each_pair's_order": {"agree": 1, "disagree": 0}, "mean_difference": 9.45, "mean_absolute_difference_as_percent_of_the_mean_size": 20.9, "mean_absolute_difference_in_changes_between_members_as_percent_of_their_mean_size": 38.6}, "r²SCAN+rVV10 against rev-vdW-DF2": {"on_each_member's_sign": {"agree": 2, "disagree": 0}, "on_each_pair's_order": {"agree": 1, "disagree": 0}, "mean_difference": 14.3, "mean_absolute_difference_as_percent_of_the_mean_size": 31.6, "mean_absolute_difference_in_changes_between_members_as_percent_of_their_mean_size": 54.3}, "PBE0-D4 against rev-vdW-DF2": {"on_each_member's_sign": {"agree": 2, "disagree": 0}, "on_each_pair's_order": {"agree": 1, "disagree": 0}, "mean_difference": 3.7, "mean_absolute_difference_as_percent_of_the_mean_size": 8.2, "mean_absolute_difference_in_changes_between_members_as_percent_of_their_mean_size": 28.6}}}, {"quantity": "the temperature at which the crystal's vapour pressure is 133 Pa, in K", "methods_and_checks": ["Plane-wave PAW DFT in VASP 6.6.1, at 520 eV, without spin–orbit coupling. rev-vdW-DF2 relaxed the crystal, with its cell and in its starting symmetry unless a mode at Γ proved clearly unstable, and the free molecule. r²SCAN-D4, r²SCAN+rVV10 and, in all but the dearest crystals, PBE0-D4 are single points on those structures. The compound is taken to stay this crystal and to evaporate whole: melting, other crystal forms, the loss of a ligand and decomposition weren't calculated, so a value doesn't show that it can be sublimed. Every method shares rev-vdW-DF2's harmonic vibrations. The crystal has no thermal expansion or disorder, which overstates the entropy of sublimation and the pressure. The gas is ideal, with one conformer and any mirror image. Above its melting point the real pressure is the liquid's, which is lower. In a check against measurements, rev-vdW-DF2 met our marks for enthalpies and temperatures, but missed our mark for changes between like compounds. They're mostly halides, carbonyls, cyclopentadienyls and β-diketonates, with no amide or alkoxide. Some vibrations, single points and gases' shapes were redone after its first scores. On 69 measured crystals the enthalpy's mean error was 13% in rev-vdW-DF2, 13% in r²SCAN-D4, 19% in r²SCAN+rVV10 and 11% in PBE0-D4, with biases of +8%, +3%, +17% and +3%. Part of that is the measurements', as two of one compound differ by 13% on average, in the 39 that have several. In rev-vdW-DF2 the change between 92 like pairs was off by 14 kJ/mol (81% of its mean size), with the right sign in 40 of the 53 changes of 10 kJ/mol or more. On 29, the kelvins at which a measured pressure is reached were off by 8%, 12%, 8% and 12%, in that order of methods, and the pressures by a mean 1.0, 1.6, 1.0 and 1.7 powers of ten. For the 16 metal-organics, hypothetical packings included, log10 of the calculated pressure over the measured one averaged +1.2, +1.9, +0.1 and +2.4, and 9 M(acac)3's entropies of sublimation were 12 to 20% too high, which r²SCAN+rVV10's high enthalpies offset. Hypothetical packings were off by 24% in 25 enthalpies and 15% in 6 temperatures, in rev-vdW-DF2. The worst temperature, ZrBr4's, was off by -44%."], "members": [{"member": "Zn(Me)2 in P2_1/c, COD 1543061", "note": "Free Zn(Me)2 has 1 mode under 15 cm⁻¹ in size. Unless it's only a group's turning, such a mode swings too far in the harmonic model, and each may overstate the pressure two to four times.", "rev-vdW-DF2": 182.0, "r²SCAN-D4": 220.0, "r²SCAN+rVV10": 241.0, "PBE0-D4": 194.0}, {"member": "Cd(Me)2 in P2_1/c, COD 7119153", "note": "Free Cd(Me)2 has 1 mode under 15 cm⁻¹ in size. Unless it's only a group's turning, such a mode swings too far in the harmonic model, and each may overstate the pressure two to four times.", "rev-vdW-DF2": 213.0, "r²SCAN-D4": 265.0, "r²SCAN+rVV10": 291.0, "PBE0-D4": 236.0}], "agreement": {"margin": 5.0, "all methods": {"on_each_member's_sign": {"agree": 2, "disagree": 0}, "on_each_pair's_order": {"agree": 1, "disagree": 0}}, "r²SCAN-D4 against rev-vdW-DF2": {"on_each_member's_sign": {"agree": 2, "disagree": 0}, "on_each_pair's_order": {"agree": 1, "disagree": 0}, "mean_difference": 45.0, "mean_absolute_difference_as_percent_of_the_mean_size": 22.8, "mean_absolute_difference_in_changes_between_members_as_percent_of_their_mean_size": 45.2}, "r²SCAN+rVV10 against rev-vdW-DF2": {"on_each_member's_sign": {"agree": 2, "disagree": 0}, "on_each_pair's_order": {"agree": 1, "disagree": 0}, "mean_difference": 68.5, "mean_absolute_difference_as_percent_of_the_mean_size": 34.7, "mean_absolute_difference_in_changes_between_members_as_percent_of_their_mean_size": 61.3}, "PBE0-D4 against rev-vdW-DF2": {"on_each_member's_sign": {"agree": 2, "disagree": 0}, "on_each_pair's_order": {"agree": 1, "disagree": 0}, "mean_difference": 17.5, "mean_absolute_difference_as_percent_of_the_mean_size": 8.9, "mean_absolute_difference_in_changes_between_members_as_percent_of_their_mean_size": 35.5}}}]}